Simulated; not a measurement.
{"formula": "FeRuRh6", "space_group": "P4/mmm", "property": "Mössbauer parameters", "of": {"nucleus": "99Ru"}, "method": {"name": "r²SCAN", "program": "dft", "known_error": "In our tests its isomer shifts missed 11 measured ones by 0.06 mm/s on average, of a range of 1.9."}, "notes": ["The parameters are for atoms at rest. Velocities are for the γ ray of 89.4 keV. The coupling is eQVzz, for the excited level's tabulated quadrupole moment Q of +231 mb (Stone, IAEA, INDC(NDS)-0833, 2021).", "The hyperfine field rests on the calculated magnetic order, leaves out its orbital and dipolar parts, which can be as large, and isn't given as a value. In our tests on two oxides, with parallel spins, it was 0.9 and 2.9 times the measured one.", "The isomer shift is against Ru metal, from the density at the nucleus by a straight line that is fitted to the measured shifts of 11 sites. Four of those are complex ions, which we calculated in salts of our own choice. We haven't compared this nucleus's calculated couplings with measured ones.", "The gradients are those of the magnetic state, whose order, uneven filling of the orbitals or slight distortion can give a site a gradient or an asymmetry that the structure's symmetry forbids.", "The remaining notes are on the crystal's structure and ground state.", "r²SCAN puts the magnetic metals Cr, Fe and Co too low in energy beside many of their compounds, so one that has been made can seem unstable, most of all where that element is among its competing phases.", "A non-collinear magnetic order, of which none was calculated, may be lower.", "r²SCAN can give a metal moments that are too large, or that the real one lacks, and can choose the wrong order."], "structure": {"cell": {"a": 5.353, "c": 3.786}, "sites": [["Fe", "1a", 0, 0, 0], ["Ru", "1c", 0.5, 0.5, 0], ["Rh", "2f", 0, 0.5, 0], ["Rh", "4k", 0.251, 0.251, 0.5]], "relaxed_in": "r²SCAN", "starting_structure": "a calculated one from the Alexandria database"}, "values": {"sites": {"Ru": {"isomer_shift_mm_per_s": -0.06, "quadrupole_coupling_mm_per_s": 0.22, "Vzz_1e21_V_per_m2": 2.83, "asymmetry": 0, "Vzz_axis": "along c", "contact_hyperfine_field_T": null}}}, "ground_state": {"method": "r²SCAN", "program": "dft", "energy_above_hull_meV_per_atom": 20, "magnetic_order": "antiferromagnetic"}, "notes_on_the_results": {"notes": ["At Ru the calculation gives a contact hyperfine field of zero.", "By Löwdin's projections, Ru's d orbitals hold 7.17 electrons, and dxy + dx²−y² − (dxz + dyz)/2 − dz² is +0.07, with z along the axis of Vzz. These counts move charge from anions to cations, so they compare only between sites with like neighbours, and to about 0.03 electron. A positive imbalance makes Vzz more positive, but uneven p orbitals, which aren't counted, often outweigh it."]}, "run_times": {"this_property": ["r²SCAN single point with electric field gradients, 2 runs (16 atoms, spin-polarised): 21 s (8×8×8 k-mesh) and 33 s (864 k-points) on 16 vCPUs (AMD EPYC).", "r²SCAN single point (16 atoms, 8×8×8 k-mesh, spin-polarised): 25 s on 16 vCPUs (AMD EPYC).", "Together these used 21 vCPU-minutes."]}}